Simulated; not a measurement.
{"formula": "As2P", "space_group": "Cm", "property": "band gap", "method": {"name": "HSE06, without phonons or spin–orbit coupling, but for the values that name the coupling", "program": "dft", "known_error": "In our tests on 27 semiconductors to which it gave under 1 eV, HSE06 missed the measured gap by 0.2 eV on average."}, "notes": ["HSE06's band edges were sought on its k-mesh, at points where the ground state's bands lie at or near their edges, and where its own levels pointed to a narrower gap. So a place that symmetry doesn't fix is usually taken from those bands, and is only rough.", "Coordinates of k are in the reciprocal axes of the conventional cell."], "structure": {"cell": {"a": 11.093, "b": 3.514, "c": 8.303, "beta": 121.57}, "sites": [["As", "2a", 0, 0, 0], ["As", "2a", 0.1767, 0, 0.646], ["As", "2a", 0.3685, 0, 0.5766], ["As", "2a", 0.7871, 0, 0.3364], ["P", "2a", 0.5405, 0, 0.2168], ["P", "2a", 0.7522, 0, 0.869]], "relaxed_in": "r²SCAN+rVV10", "starting_structure": "a calculated one from the Alexandria database"}, "values": {"band_gap_eV": 0.68, "gap_type": "indirect", "valence_top_at": "zone-boundary point k = (1, 0, −0.5)", "conduction_bottom_at": "near k = (0.84, 0.39, −0.29)", "least_direct_gap_eV": 0.74, "least_direct_gap_at": "zone-boundary point k = (1, 0, −0.5)", "band_gap_with_spin_orbit_eV": 0.66}, "ground_state": {"method": "r²SCAN+rVV10", "program": "dft", "energy_above_hull_meV_per_atom": 41, "band_gap_eV": 0.36, "magnetic_order": "none"}, "notes_on_the_results": {"notes": ["The gap with spin–orbit coupling is HSE06's, less the 0.02 eV that the coupling takes from the gap in r²SCAN on this structure."]}, "run_times": {"this_property": ["HSE06 single point with band energies (6 atoms, 108 k-points, bands at 3 k-points): 15 s on 16 vCPUs (AMD EPYC).", "r²SCAN single point, 2 runs (6 atoms): 7 s (81 k-points) and 13 s (288 k-points) on 4 vCPUs (AMD EPYC).", "r²SCAN single point with band energies (6 atoms, 180 k-points, bands at 272 k-points): 12 s on 16 vCPUs (AMD EPYC).", "r²SCAN single point with band energies, 2 runs (6 atoms, 180 k-points): 12 s (bands at 15 k-points) and 13 s (bands at 31 k-points) on 4 vCPUs (AMD EPYC).", "r²SCAN+SOC single point with band energies (6 atoms, 108 k-points, with a search for the band edges over many further k-points): 25 s on 16 vCPUs (AMD EPYC).", "Together these used 17 vCPU-minutes.", "Of these, the runs added for a study of the band edges with spin–orbit coupling (methods run: r²SCAN, r²SCAN+SOC) used 13 vCPU-minutes.", "A calculation may also rest on runs that weren't added for it."]}}